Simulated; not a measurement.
{"formula": "AgAsSe2", "space_group": "R-3m", "property": "relaxed structure and ground state", "method": {"name": "r²SCAN", "program": "ABINIT 10.8.3", "in_general": "The crystal is relaxed with density functional theory in ABINIT, a plane-wave PAW code, using r²SCAN, a meta-GGA functional, with spin. DFT starts from a learned potential's guess (PET-MAD or PET-OMat) where that lies near the starting structure, and from the starting structure too where the guess goes far. A few collinear magnetic orders are tried wherever a moment survives, and the relaxation keeps the starting symmetry unless such an order lowers it. All this is at 0 K, for perfectly ordered crystals, without zero-point energy, spin–orbit coupling, a Hubbard U or long-range dispersion forces. ABINIT's PAW files are the JTH set, which was made with PBE."}, "values": {"volume_Å3_per_atom": 21.41, "density_g_per_cm3": 6.61, "formation_energy_eV_per_atom": -0.08, "band_gap_eV": 0.09, "least_direct_gap_eV": 0.93, "magnetic_order": "none"}, "structure": {"cell": {"a": 3.891, "c": 19.602}, "sites": [["Ag", "3a", 0, 0, 0], ["As", "3b", 0, 0, 0.5], ["Se", "6c", 0, 0, 0.2455]], "relaxed_in": "r²SCAN", "starting_structure": "a measured one from the Crystallography Open Database", "before_relaxation": {"space_group": "R-3m", "cell": {"a": 3.915, "c": 20.376}, "sites": [["Ag", "3a", 0, 0, 0], ["As", "3b", 0, 0, 0.5], ["Se", "6c", 0, 0, 0.24]]}}, "measured": ["Measured at an unlisted temperature: a = 3.915 Å and c = 20.376 Å (Izvestiya Vysshikh Uchebnykh Zavedenii, Khimiya i Khimicheskaya Tekhnologiya 28, 7, 1985; COD 1509200). The relaxed volume is 5.0% smaller. In the measured cell, the relaxed fractional coordinates put every atom within 0.12 Å of its measured place."], "notes_on_the_results": {"notes": ["Relaxed AgAsSe₂: space group R-3m, 4 atoms in the primitive cell, 21.41 Å³ per atom, 6.61 g/cm³", "Neighbours: Ag has 6 Se at 2.83 Å [AgSe₆ octahedron, angles 87 to 93°]. As has 6 Se at 2.73 Å [AsSe₆ octahedron]. Se has 3 As at 2.73 Å and 3 Ag at 2.83 Å. The shortest Ag–Ag distance is 3.89 Å.", "Formation energy: −0.080 eV per atom, from fcc Ag (space group Fm-3m), black As (space group Cmce, not its usual form) and trigonal Se (space group P3_121).", "Magnetism: no moments survive from a start with parallel spins.", "Band gap (r²SCAN): 0.09 eV, indirect, from a point near k = (0.21, 0.21, 0) to a point near k = (0, 0.17, 0.41). The least direct gap is 0.93 eV, at a point near k = (0, 0.18, 0.18). Here k is in the reciprocal axes of the conventional cell."]}, "run_times": {"this_calculation": ["ABINIT, r²SCAN single point, 2 runs (4 atoms): 74 s (64 k-points, spin-polarised, light settings) and 81 s (256 k-points) on 16 vCPUs (AMD EPYC).", "The learned potential PET-OMat, finite-difference Hessian to precondition DFT's relaxation, 2 runs (4 atoms): 10 to 12 s each on 4 vCPUs (AMD EPYC).", "ABINIT, r²SCAN relaxation, 2 runs (4 atoms, 3 steps): 2.7 min (256 k-points) and 2.8 min (108 k-points) on 16 vCPUs (AMD EPYC).", "ABINIT, r²SCAN single point with band energies (4 atoms, 256 k-points, bands at 291 k-points): 2.6 min on 16 vCPUs (AMD EPYC).", "Together these used 2.9 vCPU-hours."]}}